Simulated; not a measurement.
{"formula": "TlPdGaF6", "space_group": "P312", "property": "refractive index and optical absorption", "method": {"name": "r²SCAN by independent particles, moved to HSE06's gap, without excitons, local fields, phonons or spin–orbit coupling", "program": "dft", "known_error": "We have no test on magnets, and in our tests on 54 other crystals with direct gaps over 1.2 eV, it missed the refractive index measured below the gap by 3% on average."}, "notes": ["In a magnet one shift for all transitions is crude, and those within an ion's own shell, which colour many such crystals, are missing. With Tl, spin–orbit coupling could lower the edge by anything from almost nothing to about 1.2 eV, and no value from this spectrum is corrected for that. If p, d or f levels of Tl form a band edge, spin–orbit coupling mixes them, which can brighten a weak or forbidden transition, though not one that parity forbids.", "Spin–orbit coupling, which is left out, may change the gap and this spectrum.", "The onsets share the error of HSE06's gap. In our one test on a magnet of a 4d or 5d metal HSE06's gap was about 2 eV wider than the measured one, and in 44 magnetic insulators of 3d metals it missed by 0.7 eV on average.", "The remaining notes are on the crystal's structure and ground state.", "r²SCAN can choose the wrong magnetic order, or give one to a crystal that really has none."], "caution": "Some of these results are doubtful; see the notes after them.", "structure": {"cell": {"a": 5.483, "c": 5.925}, "sites": [["Tl", "1a", 0, 0, 0], ["Pd", "1d", "1/3", "2/3", 0.5], ["Ga", "1f", "2/3", "1/3", 0.5], ["F", "6l", 0.3895, 0.0382, 0.6814]], "relaxed_in": "r²SCAN", "starting_structure": "a calculated one from the Alexandria database"}, "values": {"refractive_index_at_long_wavelengths": 1.59, "electronic_permittivity": 2.53, "refractive_index_at_589_nm": 1.62, "refractive_index_at_589_nm_by_polarisation": {"across c": 1.62, "along c": 1.6}, "birefringence_at_long_wavelengths": 0.025, "birefringence_at_589_nm": 0.027, "abbe_number": 35, "onset_of_direct_absorption_at_1_per_μm_eV": 3.84, "onset_above_band_gap_eV": 0.06, "onset_of_direct_absorption_at_10_per_μm_eV": 6.26, "direct_absorption_at_589_nm_per_μm": 0, "efficiency_of_an_ideal_solar_cell_0.5_μm_thick_by_direct_absorption_percent": 0.2}, "ground_state": {"method": "r²SCAN", "program": "dft", "energy_above_hull_meV_per_atom": 35, "magnetic_order": "antiferromagnetic"}, "notes_on_the_results": {"notes": ["Every transition is moved up by 1.45 eV, which makes the least direct gap 3.80 eV, as in HSE06. The band gap in HSE06 is 3.77 eV, and without phonons nothing is absorbed between the two.", "The transition across r²SCAN's least direct gap is forbidden or nearly so: its Kane energy 2|p|²/m is under 0.01 eV. No transition at that point up to 3.0 eV higher has a mean Kane energy of 1 eV.", "The polarisations' onsets lie close together: their spread, from where one reaches 1 per μm to where all do, is 0.02 eV.", "Up to 11 eV, the mean ε₂, smoothed by 0.1 eV, has 5 peaks, of which the lowest in energy and the most prominent are 0.25 at 4.0 eV, 2.6 at 6.9 eV, 2.6 at 7.3 eV and 2.7 at 9.4 eV.", "The order of its spins splits polarisations that the given structure makes alike, so the spread of the onsets is unsure, and the birefringence may owe something to that order.", "The remaining notes are on the crystal's structure and ground state.", "Without a U, the gap in r²SCAN of a compound with moments on an open d shell can be several times too narrow."]}, "run_times": {"this_property": ["HSE06 single point with band energies (18 atoms, 30 k-points, bands at 7 k-points, spin-polarised): 3.0 min on 16 vCPUs (Intel Xeon).", "r²SCAN single point with independent-particle optics (18 atoms, 192 k-points, 159 bands, k·p interpolation between the k-points, spin-polarised): 4.2 min on 16 vCPUs (AMD EPYC).", "r²SCAN single point with independent-particle optics (18 atoms, 192 k-points, 1 k-point for the optics, 38 empty bands, spin-polarised): 86 s on 16 vCPUs (Intel Xeon).", "Together these used 2.3 vCPU-hours."]}}